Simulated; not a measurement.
{"formula": "CeY2NpO8", "space_group": "Pmmm", "property": "band gap", "method": {"name": "HSE06, without phonons or spin–orbit coupling", "program": "dft", "known_error": "We have no test on such magnets, and in our tests on four magnetic dioxides of actinides HSE06 missed the measured gap by 0.3 eV on average."}, "notes": ["HSE06 with spin–orbit coupling isn't set up here for magnets.", "Spin–orbit coupling, which is left out, splits a partly filled f shell, and may change this gap markedly.", "Coordinates of k are in the reciprocal axes of the conventional cell.", "The remaining notes are on the crystal's structure and ground state.", "A partly filled 5f shell has several states in r²SCAN, and a calculation can end in one that is up to 0.1 eV per atom above the lowest, with another gap and another ranking of the magnetic orders.", "The ground state's moments on neptunium are the spins alone, without the orbital moments that spin–orbit coupling brings. The real moments on neptunium, and their order, may be quite different, or they may vanish.", "r²SCAN puts the filled 5f levels of neptunium too high and the empty ones too low, so the real gap may be much wider than r²SCAN's, as it was by 1.5 to 2 eV in our tests of three dioxides.", "r²SCAN can choose the wrong magnetic order, or give one to a crystal that really has none."], "caution": "The crystal's structure or ground state is in some doubt; see the notes after the results.", "values": {"band_gap_eV": 2.2, "gap_type": "direct", "valence_top_at": "zone-boundary point k = (0.5, 0, 0)", "conduction_bottom_at": "zone-boundary point k = (0.5, 0, 0)", "least_direct_gap_eV": 2.2, "band_gap_with_spin_orbit_eV": null}, "structure": {"cell": {"a": 3.812, "b": 5.334, "c": 7.482}, "sites": [["Ce", "1a", 0, 0, 0], ["Y", "2t", 0.5, 0.5, 0.2525], ["Np", "1c", 0, 0, 0.5], ["O", "2o", 0.5, 0.2482, 0], ["O", "2p", 0.5, 0.2302, 0.5], ["O", "4u", 0, 0.2401, 0.2703]], "relaxed_in": "r²SCAN", "starting_structure": "a calculated one from the Alexandria database"}, "ground_state": {"method": "r²SCAN", "program": "dft", "energy_above_hull_meV_per_atom": 10, "band_gap_eV": 0.57, "band_gap_with_spin_orbit_eV": 0.43, "magnetic_order": "ferromagnetic", "kind_of_order_is_decided_in_this_method": false}, "notes_on_the_results": {"notes": ["Both edges belong to the majority spin.", "The remaining notes are on the crystal's structure and ground state.", "The magnetic order is undecided, since the lowest states are too close to rank with confidence.", "The gap depends on the order: in r²SCAN and on the same k-points, another state, with opposed spins and no net moment, has a gap that is 0.09 eV wider."]}, "run_times": {"this_property": ["HSE06 single point with band energies, 2 runs (12 atoms, 64 k-points, bands at 2 k-points, spin-polarised): 2.7 to 3.6 min each on 16 vCPUs (Intel Xeon).", "PBEsol+U single point, 6 runs (12 atoms, 16 k-points, spin-polarised): 15 to 64 s each on 4 vCPUs (Intel Xeon), summing to 4.0 min.", "PBEsol+U search for the lowest filling of the orbitals (12 atoms, 16 k-points, spin-polarised, light settings): 43 s on 4 vCPUs (Intel Xeon).", "Together these used 2.0 vCPU-hours."]}}